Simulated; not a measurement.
{"formula": "LaPtSbO6", "space_group": "P312", "property": "electronic permittivity and Born charges", "method": {"name": "HSE06 perturbation theory, with the ions held, on the structure from r²SCAN", "program": "dft", "known_error": "In our tests of HSE06 on 19 crystals without moments, the electronic permittivity was typically 2% from the measured one, and at worst 35% too low."}, "notes": ["The indices and the reflectance, at normal incidence, hold well below the gap and above the vibrations, and the polarisability is by Clausius and Mossotti's relation. A single permittivity is a mean over directions, and the single index and the reflectance follow from the mean electronic permittivity. The principal indices are listed lowest first, and the birefringence is their spread.", "Tensors have x along a and y in the plane of a and b, and a Born tensor is that of the atom at its site's listed position, with a row for each direction of the field.", "The structure's stability wasn't tested in HSE06.", "The values leave out spin–orbit coupling.", "The remaining notes are on the crystal's structure and ground state.", "In our tests on compounds of Rh, Ir, Pd, Pt or Au with oxygen or a halogen, the gap in r²SCAN was typically 30 to 50% narrower than HSE06's, which may itself be too wide."], "values": {"electronic_permittivity": 4.21, "refractive_index": 2.05, "principal_refractive_indices": [1.916, 2.117, 2.117], "birefringence": 0.201, "reflectance_below_the_gap": 0.119, "electronic_polarisability_Å3_per_formula_unit": 15.5, "electronic_permittivity_tensor": [[4.48, 0, 0], [0, 4.48, 0], [0, 0, 3.67]], "born_charges_e": [{"site": "La", "mean": 4.65, "tensor": [[4.21, 0, 0], [0, 4.21, 0], [0, 0, 5.54]]}, {"site": "Pt", "mean": 2.75, "tensor": [[3.19, 0, 0], [0, 3.19, 0], [0, 0, 1.87]]}, {"site": "Sb", "mean": 4.58, "tensor": [[5.43, 0, 0], [0, 5.43, 0], [0, 0, 2.88]]}, {"site": "O", "mean": -2.0, "tensor": [[-1.86, 0.39, -0.85], [0.2, -2.42, 0.29], [-0.9, 0.2, -1.71]]}]}, "structure": {"cell": {"a": 5.274, "c": 5.214}, "sites": [["La", "1a", 0, 0, 0], ["Pt", "1d", "1/3", "2/3", 0.5], ["Sb", "1f", "2/3", "1/3", 0.5], ["O", "6l", 0.3657, 0.0026, 0.2899]], "relaxed_in": "r²SCAN", "starting_structure": "a calculated one, made by putting other elements into a structure from the Materials Project or the Crystallography Open Database and relaxing it with the learned potential PET-OMat"}, "ground_state": {"method": "r²SCAN", "program": "dft", "energy_above_hull_meV_per_atom": 0, "magnetic_order": "none"}, "run_times": {"this_property": ["HSE06 single point (9 atoms, 4×4×4 k-mesh): 14 s on 16 vCPUs (Intel Xeon).", "HSE06 DFPT permittivity and Born charges with their ground state (9 atoms, 4×4×4 k-mesh, further k-points of its own for the field's response): 39 s on 16 vCPUs (AMD EPYC).", "Together these used 14 vCPU-minutes."]}}